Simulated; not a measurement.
{"what": "the Si 2p and N 1s XPS lines at a defect", "defect": "a vacancy of Si", "place": "1.8 Å into the Si from interface 2, Si(001) under Si₄O₅N₂", "stack": "Si₄O₅N₂ on Si(001)", "series": ["XPS lines: the Si vacancy in a stack of Si₄O₅N₂ on Si(001), by its depth at interface 2, Si(001) under Si₄O₅N₂"], "model": "The clean cell has 236 atoms and is 11.5 × 11.5 Å in the plane. It repeats 18 Å of Si and 11 Å of amorphous Si₄O₅N₂, with no vacuum. In the plane the Si has r²SCAN's lattice constant (a = 5.444 Å). The film is one small, fully bonded network of about 2.4 g/cm³, which stands in for the glass. The channel's atoms with one, two and three bonds to O or N number 4, 4 and 1 at interface 1, and 4, 5 and 3 at interface 2. The cell is one of 48 networks that were annealed by switching bonds under a model of springs, with six H atoms on chosen sorts of site. The learned potential PET-MAD relaxed the lowest, and r²SCAN chose among eight for a low energy, a clean gap, a small field in the channel and a usual density. The cell was aged until 47 anneals and pushes with PET-MAD proposed nothing that r²SCAN put 0.01 eV lower. r²SCAN then relaxed its atoms and its period. A real interface has many local structures, and this is only one.", "method": "XPS binding energies by ΔSCF in VASP 6.6.1, with plane waves to 420 eV and PAW potentials, in the screened hybrid HSE06, the meta-GGA r²SCAN and the GGA PBEsol, each self-consistent. A binding energy is the total energy with one core electron taken from one atom, less the ground state's, with the atoms held. The valence electrons relax about the hole. The hole is spherical and has no spin, and the other core electrons are frozen, so there are no multiplets, spin–orbit splittings, satellites or widths. The structures were relaxed beforehand in our DFT code's HSE06. The runs have the one k-point (¼, ¼, ¼). The electron leaves the cell, and the hole's periodic images are removed by this study's own solution of Komsa and Pasquarello's model, with the layers' calculated optical permittivities. That leaves a lone hole at its nearest interface, with the thick layer on each side going on for ever, and with any layer of under 8.5 Å between them as it is. No layer has free carriers. The defect has the lowest form that a search found near its site, from starts that were built by rule or proposed by learned potentials. It's named as it was built, and its bonds show what it became. Only a few of the added and near atoms have a hole. Most near ones were picked for a bond to an added atom or for the largest change of their potential in our DFT code, so they aren't typical. Each charge has the spin that a search for lower electronic states found in our DFT code, and keeps it with the hole. Of the charges that stayed at the defect, those given are up to three that HSE06 has lowest as the Fermi level crosses the gap of Si, with the one at its top, and the neutral one of a bare O vacancy. None under −4 was tried, and those over +4 only for some impurities and added protons. The defect's own images are removed by that model too, with static permittivities, and its cell is lined up with the clean stack at the far atoms. The PAW files are H, N, O and Si_GW. VASP's warning from BRMIX comes once, as a charged cell's run starts from neutral atoms' densities, and is harmless there. Where mixing didn't settle, a run went on by direct minimisation, and any error from FEXCP is that first try's.", "known_errors": "Against measurements, this study's HSE06 values (r²SCAN's at metals) were off on average by 0.32 eV (28.4%) in 55 shifts of atoms at interfaces or defects (with the right sign in 50 of the 51 of 0.3 eV or more), 0.33 eV (12.1%) in 16 shifts between layers (with the right sign in 16 of the 16 of 0.3 eV or more) and 0.42 eV (42% of a typical shift of 1 eV) in 38 lines counted from another element's or from a metal's Fermi level. Our marks are 25% with nine right signs in ten for each of the first two groups, and 0.5 eV for the third. By those, the first misses. Without GeO₂'s values, whose miss led us to change Ge's PAW file, the first group was 0.29 eV (26.6%) off, and the first misses. 49 more measured values have no calculated one. A measured peak's assignment to a bonding is itself often inferred, and some were measured on another shell, as Ga's and Ge's 3d. Of the shifts in the first two groups, Si's 36 were 0.20 eV (10.8%) off. As a test of the frozen core, HSE06's shifts between gas molecules were set against all-electron ΔSCF in PySCF: Si 2p was, on average over 5 shifts, 0.26 eV (12%) too large; N 1s was, on average over 5 shifts, 0.07 eV (2%) off. In r²SCAN, a cell of twice the area moved six shifts in three clean stacks by up to 0.04 eV (4% of a shift of 1 eV), and a 4 × 4 mesh of k-points by up to 0.01. A shift between two layers includes this model's interface dipole. Its error can only be judged from the band offsets, which have the functional's own error too. Over this study's defects the size checks average 0.02, 0.03 and 0.07 eV at charges 0, ±1 and ±2 (about 9, 3 and 6% of the initial-state changes), though far-reaching forms have none. At ±3 and ±4, where few have one, the correction for the defect's images averages 0.4 eV (25%). No higher charge has one, so those are the least sure. ", "notes": ["With the defect in charge 0, Si7 lies 1.5 Å from its own site in the clean stack.", "The Fermi levels given are this cell's. With the changes of HSE06's energies in a cell of twice the area, another charge is the lowest over 20% of the gap.", "An unpaired electron splits the lines of the atoms that it lies on, and the values are of the mean."], "conventions": "A shift is positive where the binding energy is higher, and counts from a layer's mean line in the clean stack: Si 2p from that of the Si and N 1s from that of the amorphous Si₄O₅N₂. A mean line is that of the layer's regular inner atoms, with their mean initial state and the mean screening of up to three of them. A shift's initial-state part is that of the core's Kohn–Sham level in the ground state, and its final-state part is the rest, which comes from how the hole is screened. Each binding energy is calculated as a difference from the same line in a gas, and put on an absolute scale by the measured Si 2p at 107.3 eV in SiH₄ (as given in Ozaki, arXiv:1607.05544, 2016) and N 1s at 405.56 eV in NH₃ (as given in Huang, J. Chem. Theory Comput., 20, 7990, 2024). A shift uses no measured value. The valence edge of Si is its bulk's, at the layer's middle in the clean stack, in each functional's own bands, and a crystal's includes spin–orbit coupling. Its distance from this cell's last filled level is our DFT code's, with r²SCAN's for PBEsol. A measurement from the Fermi level is higher by that level's height over the edge. An IAO charge is an atom's charge in our DFT code's intrinsic atomic orbitals, in HSE06, without the hole. Atoms keep their numbers in the clean stack. A depth counts from the plane that divides two layers, which an interface's own atoms can lie on either side of. Both interfaces are Si(001) under Si₄O₅N₂. Added atoms follow the last. A change is an atom's binding energy with the defect, less its own in the clean stack. Places in Å count from the defect's centre, with z across the layers. A size check is what a cell of twice the area, relaxed again, would add to a line's initial-state part, going by the potential at that atom in our DFT code's HSE06. The values don't include it.", "mean_lines_of_the_clean_stack": [{"line": "Si 2p", "layer": "Si", "inner_atoms": 81, "of_which_a_hole_counts_in_the_mean": 1, "shift_eV": "the zero", "Si 2p binding energy from the valence edge of Si, eV": {"HSE06": 99.16, "r²SCAN": 99.3, "PBEsol": 99.62}, "standard_deviation_of_their_initial_state_shifts_in_PBEsol_eV": 0.12, "slope_of_the_layer's_initial_state_shifts_along_z_in_PBEsol_eV_per_nm": 0.03, "part of the line that is screening by the other layers, in the continuum model, eV": 0.02}, {"line": "Si 2p", "layer": "amorphous Si₄O₅N₂", "inner_atoms": 14, "of_which_a_hole_counts_in_the_mean": 3, "shift_eV": {"HSE06": 3.64, "r²SCAN": 3.76, "PBEsol": 3.39}, "Si 2p binding energy from the valence edge of Si, eV": {"HSE06": 102.8, "r²SCAN": 103.06, "PBEsol": 103.01}, "standard_deviation_of_their_initial_state_shifts_in_PBEsol_eV": 0.24, "slope_of_the_layer's_initial_state_shifts_along_z_in_PBEsol_eV_per_nm": -0.26, "part of the line that is screening by the other layers, in the continuum model, eV": -0.2}, {"line": "N 1s", "layer": "amorphous Si₄O₅N₂", "inner_atoms": 5, "of_which_a_hole_counts_in_the_mean": 3, "shift_eV": "the zero", "N 1s binding energy from the valence edge of Si, eV": {"HSE06": 397.67, "r²SCAN": 397.91, "PBEsol": 398.19}, "standard_deviation_of_their_initial_state_shifts_in_PBEsol_eV": 0.24, "slope_of_the_layer's_initial_state_shifts_along_z_in_PBEsol_eV_per_nm": -0.26, "part of the line that is screening by the other layers, in the continuum model, eV": -0.27}], "the_same_atoms_in_the_clean_stack": [{"atom": "Si27", "place": "3.3 Å into the Si from interface 2", "bonds_angstrom": {"Si36": 2.368, "Si15": 2.4, "Si34": 2.426, "Si18": 2.452}, "iao_charge": 0.01, "Si 2p shift, eV": {"HSE06": 0.46, "r²SCAN": 0.44, "PBEsol": 0.42}, "parts_of_PBEsol's_shift_eV": {"initial_state": 0.44, "final_state": -0.02}}, {"atom": "N123", "place": "1.9 Å into the amorphous Si₄O₅N₂ from interface 2", "bonds_angstrom": {"Si172": 1.696, "Si151": 1.697, "Si162": 1.718}, "bond_angles_degrees": [111, 116, 124], "iao_charge": -1.15, "N 1s shift, eV": {"HSE06": -0.82, "r²SCAN": -0.81, "PBEsol": -0.79}, "parts_of_PBEsol's_shift_eV": {"initial_state": -0.57, "final_state": -0.22}}, {"atom": "Si7", "place": "0.6 Å into the Si from interface 2", "bonds_angstrom": {"O201": 1.612, "O193": 1.634, "Si17": 2.361, "Si18": 2.414}, "iao_charge": 1.08, "Si 2p shift, eV": {"HSE06": 1.94, "r²SCAN": 1.98, "PBEsol": 1.75}, "parts_of_PBEsol's_shift_eV": {"initial_state": 1.08, "final_state": 0.67}}], "with_the_defect": [{"charge": "0", "net_spin_moment_mu_B": 0, "Fermi levels at which our DFT code's HSE06 has it lowest of the charges that stayed at the defect, in eV over the valence edge of Si where that layer comes nearest, in a gap of 1.13 eV": [0.5, 0.86], "place": "1.8 Å into the Si from interface 2", "new_bonds_angstrom": {"Si7–N123": 2.02, "Si7–Si168": 2.39, "Si9–O201": 1.65, "Si21–O201": 1.71}, "broken_bonds_angstrom": {"Si7–O201": 4.37, "Si168–O201": 4.46}, "atoms_with_a_hole": [{"atom": "Si27", "which": "2.3 Å from the defect's centre", "place": "3.2 Å into the Si from interface 2", "bonds_angstrom": {"Si36": 2.362, "Si34": 2.368, "Si15": 2.414}, "bond_angles_degrees": [98, 98, 104], "iao_charge": -0.28, "Si 2p shift, eV": {"HSE06": -0.93, "r²SCAN": -0.91, "PBEsol": -0.77}, "parts_of_PBEsol's_shift_eV": {"initial_state": -0.67, "final_state": -0.1}, "change_eV": {"HSE06": -1.39, "r²SCAN": -1.36, "PBEsol": -1.19}, "parts_of_PBEsol's_change_eV": {"initial_state": -1.11, "final_state": -0.08}, "size_check_eV": 0.01}, {"atom": "N123", "which": "5.9 Å from the defect's centre", "place": "1.7 Å into the amorphous Si₄O₅N₂ from interface 2", "bonds_angstrom": {"Si172": 1.791, "Si151": 1.822, "Si162": 1.827, "Si7": 2.021}, "iao_charge": -1.03, "N 1s shift, eV": {"HSE06": 0.85, "r²SCAN": 0.79, "PBEsol": 0.71}, "parts_of_PBEsol's_shift_eV": {"initial_state": 1.5, "final_state": -0.79}, "change_eV": {"HSE06": 1.67, "r²SCAN": 1.6, "PBEsol": 1.5}, "parts_of_PBEsol's_change_eV": {"initial_state": 2.08, "final_state": -0.58}, "size_check_eV": 0.11}, {"atom": "Si7", "which": "3.9 Å from the defect's centre", "place": "0.5 Å into the amorphous Si₄O₅N₂ from interface 2", "bonds_angstrom": {"O193": 1.606, "N123": 2.021, "Si168": 2.389, "Si17": 2.543}, "iao_charge": 0.79, "Si 2p shift, eV": {"HSE06": 2.57, "r²SCAN": 2.48, "PBEsol": 2.23}, "parts_of_PBEsol's_shift_eV": {"initial_state": 1.78, "final_state": 0.45}, "change_eV": {"HSE06": 0.63, "r²SCAN": 0.5, "PBEsol": 0.48}, "parts_of_PBEsol's_change_eV": {"initial_state": 0.7, "final_state": -0.22}, "size_check_eV": 0.03}], "near_atoms_angstrom": {"O201": [0.99, -0.58, -0.19], "Si21": [1.76, -0.2, 1.29], "Si27": [-1.83, -0.02, 1.41], "Si9": [0.99, -1.85, -1.23], "O226": [0.27, -1.6, -2.69], "Si16": [0.01, -3.58, 0.2], "Si28": [1.66, 1.73, 2.78], "O219": [2.56, -2.15, -1.65], "Si17": [-0.17, 3.73, 0.11], "O193": [-1.45, 2.27, -2.73], "Si7": [-0.11, 3.06, -2.34], "Si13": [3.9, -0.01, 0.37], "Si31": [1.76, -1.94, 2.93], "Si15": [-3.98, -0.28, 0.33], "Si34": [-2.15, 1.81, 2.87], "Si36": [-2.05, -1.76, 2.99], "O225": [2.95, 1.68, -2.27], "N123": [-0.17, 4.72, -3.5]}, "PBEsol's initial-state changes of the near atoms' lines, with no hole, eV": {"O201 1s": 0.12, "Si21 2p": 0.61, "Si27 2p": -1.11, "Si9 2p": 0.22, "O226 1s": 0.19, "Si16 2p": -0.03, "Si28 2p": 0.11, "O219 1s": -0.2, "Si17 2p": 0.51, "O193 1s": 0.54, "Si7 2p": 0.7, "Si13 2p": -0.32, "Si31 2p": -0.22, "Si15 2p": -0.26, "Si34 2p": -0.41, "Si36 2p": -0.38, "O225 1s": 0.35}}, {"charge": "−1", "net_spin_moment_mu_B": 1, "hirshfeld_spins_in_dft's_HSE06": {"Si21": 0.31, "Si27": 0.23}, "Fermi levels at which our DFT code's HSE06 has it lowest of the charges that stayed at the defect, in eV over the valence edge of Si where that layer comes nearest, in a gap of 1.13 eV": [0.86, 1.13], "place": "1.8 Å into the Si from interface 2", "new_bonds_angstrom": {"Si7–Si168": 2.42, "Si9–O201": 1.68}, "broken_bonds_angstrom": {"Si168–O201": 3.2}, "atoms_with_a_hole": [{"atom": "Si27", "which": "2.4 Å from the defect's centre", "place": "3.3 Å into the Si from interface 2", "bonds_angstrom": {"Si36": 2.349, "Si34": 2.382, "Si15": 2.448}, "bond_angles_degrees": [99, 101, 107], "iao_charge": -0.18, "Si 2p shift, eV": {"HSE06": -0.89, "r²SCAN": -0.88, "PBEsol": -0.72}, "parts_of_PBEsol's_shift_eV": {"initial_state": -0.4, "final_state": -0.32}, "change_eV": {"HSE06": -1.35, "r²SCAN": -1.32, "PBEsol": -1.13}, "parts_of_PBEsol's_change_eV": {"initial_state": -0.84, "final_state": -0.29}, "size_check_eV": 0.01}, {"atom": "N123", "which": "6.1 Å from the defect's centre", "place": "1.9 Å into the amorphous Si₄O₅N₂ from interface 2", "bonds_angstrom": {"Si172": 1.696, "Si151": 1.699, "Si162": 1.726}, "bond_angles_degrees": [112, 115, 122], "iao_charge": -1.16, "N 1s shift, eV": {"HSE06": -0.99, "r²SCAN": -0.99, "PBEsol": -0.94}, "parts_of_PBEsol's_shift_eV": {"initial_state": -0.66, "final_state": -0.28}, "change_eV": {"HSE06": -0.18, "r²SCAN": -0.18, "PBEsol": -0.15}, "parts_of_PBEsol's_change_eV": {"initial_state": -0.09, "final_state": -0.06}, "size_check_eV": -0.01}, {"atom": "Si7", "which": "2.5 Å from the defect's centre", "place": "0.1 Å into the Si from interface 2", "bonds_angstrom": {"O193": 1.648, "O201": 1.682, "Si168": 2.423, "Si17": 2.607}, "iao_charge": 0.99, "Si 2p shift, eV": {"HSE06": 2.15, "r²SCAN": 2.16, "PBEsol": 1.93}, "parts_of_PBEsol's_shift_eV": {"initial_state": 1.32, "final_state": 0.61}, "change_eV": {"HSE06": 0.21, "r²SCAN": 0.18, "PBEsol": 0.18}, "parts_of_PBEsol's_change_eV": {"initial_state": 0.24, "final_state": -0.06}, "size_check_eV": -0.06}], "near_atoms_angstrom": {"O201": [0.39, 0.17, -1.43], "Si9": [0.81, -1.45, -1.55], "Si21": [1.68, 0.04, 1.64], "Si27": [-1.84, -0.01, 1.49], "Si7": [0.09, 1.8, -1.74], "O219": [2.43, -1.69, -1.6], "O193": [-1.37, 2.01, -2.47], "Si16": [-0.01, -3.51, 0.09], "Si17": [-0.07, 3.54, 0.2], "O226": [0.3, -1.86, -3.03], "Si13": [3.77, 0.1, 0.51], "Si31": [1.82, -1.87, 3.01], "Si15": [-3.99, -0.3, 0.36], "Si28": [1.82, 1.9, 3.05], "Si36": [-1.99, -1.79, 3.02], "Si34": [-2.07, 1.87, 2.94], "O225": [3.12, 1.65, -2.33], "N123": [-0.19, 4.87, -3.72]}, "PBEsol's initial-state changes of the near atoms' lines, with no hole, eV": {"O201 1s": 0.13, "Si9 2p": 0.31, "Si21 2p": -0.59, "Si27 2p": -0.84, "Si7 2p": 0.24, "O219 1s": -0.29, "O193 1s": -0.07, "Si16 2p": 0.21, "Si17 2p": 0.24, "O226 1s": -0.39, "Si13 2p": -0.33, "Si31 2p": -0.45, "Si15 2p": -0.27, "Si28 2p": -0.37, "Si36 2p": -0.46, "Si34 2p": -0.48, "O225 1s": -0.12}}], "agreement_of_the_functionals_on_the_changes": {"margin": 0.1, "all methods": {"on_each_atom's_sign": {"agree": 6, "disagree": 0}, "on_each_pair's_order": {"agree": 14, "disagree": 0, "too_close_to_tell": 1}}, "r²SCAN against HSE06": {"on_each_atom's_sign": {"agree": 6, "disagree": 0}, "on_each_pair's_order": {"agree": 14, "disagree": 0, "too_close_to_tell": 1}, "mean_difference": -0.0283, "mean_absolute_difference_as_percent_of_the_mean_size": 5.3, "mean_absolute_difference_in_changes_between_atoms_as_percent_of_their_mean_size": 5.2}, "PBEsol against HSE06": {"on_each_atom's_sign": {"agree": 6, "disagree": 0}, "on_each_pair's_order": {"agree": 14, "disagree": 0, "too_close_to_tell": 1}, "mean_difference": 0.0167, "mean_absolute_difference_as_percent_of_the_mean_size": 14.7, "mean_absolute_difference_in_changes_between_atoms_as_percent_of_their_mean_size": 14.1}}, "median minutes for one hole on 32 CPUs, with each functional starting from the last one's orbitals": {"PBEsol": 4.0, "r²SCAN": 5.5, "HSE06": 19.1}, "run_times": ["single points of the ground state in VASP, in PBEsol, then r²SCAN, then HSE06, 3 runs (235 to 236 atoms): 1,782 to 3,433 s each on 32 vCPUs (AMD EPYC, Intel Xeon).", "single points with a core hole in VASP, in PBEsol, then r²SCAN, then HSE06, 16 runs (235 to 236 atoms): 991 to 3,367 s each on 32 vCPUs (AMD EPYC, Intel Xeon).", "single points with a core hole in VASP, in PBEsol, then r²SCAN (235 atoms): 1,129 s on 32 vCPUs (AMD EPYC)."]}